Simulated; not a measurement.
{"formula": "Eu3GaP3", "space_group": "Cmce", "property": "optical response and colour of a metal", "method": {"name": "r²SCAN+rVV10", "program": "dft", "known_error": "In our tests on 21 metals, its reflectance near 633 nm missed the measured one by 4 percentage points in the median, but by 19 to 28 in copper, TiN and AuAl₂, and in an earlier test by 38 in VN."}, "notes": ["The spectrum is that of independent particles, without local fields or spin–orbit coupling. The free electrons' damping isn't calculated, but taken as 0.1 eV. The transitions between bands are smeared by 0.1 eV, and their lifetimes, which would smooth peaks and dips, are left out.", "A reflectance is a flat surface's at normal incidence, and the colour is that of its mirror reflection in daylight. They and ε are means over polarisations. The film is free-standing and has that mean ε, and the sunlight is AM1.5G. The sphere is far smaller than the wavelength, and a value for a range is a mean over photon energy.", "These are the figures of the magnetic order that is given, and can change much with that order. The plasma energy and colour can be far off if the moments are false. r²SCAN+rVV10 misplaces the f levels of Eu, so the transitions from or to them are unreliable.", "The lowest plasmon is taken as the first energy at which ε₁ rises through zero with an ε₂ under 2, or under 5 if that zero is sharp. The strongest peak of energy loss can lie far higher. Over 8 eV ε₁ often grazes zero, so the plasmon can be many eV wide, and another zero could have counted. Its energy hasn't been tested against measurement.", "The remaining notes are on the crystal's structure and ground state.", "r²SCAN can make the volume of a compound of divalent Eu 5% too small."], "caution": "The crystal's structure or ground state is in some doubt; see the notes after the results.", "structure": {"cell": {"a": 18.212, "b": 6.179, "c": 12.072}, "sites": [["Eu", "8f", 0, 0.1836, 0.1472], ["Eu", "16g", 0.1759, 0.1952, 0.8678], ["Ga", "8d", 0.4129, 0, 0], ["P", "8f", 0, 0.2129, 0.3929], ["P", "16g", 0.1616, 0.2144, 0.6216]], "relaxed_in": "r²SCAN+rVV10", "starting_structure": "a measured one from the Crystallography Open Database"}, "values": {"unscreened_plasma_energy_of_free_electrons_eV": 0.95, "least_unscreened_plasma_energy_over_polarisations_eV": 0.86, "polarisation_of_plasmon_and_onset": "along c", "lowest_plasmon_eV": 14.3, "interband_onset_eV": null, "reflectance_percent": {"450 nm": 31, "550 nm": 30, "633 nm": 29, "650 nm": 28}, "permittivity_at_633_nm": {"ε1": 8.6, "ε2": 5.1}, "interband_ε2": {"0.5 eV": 19, "0.75 eV": 13, "1 eV": 8.7, "1.25 eV": 6.4, "1.5 eV": 5.1, "2 eV": 5.2, "3 eV": 7.5, "5 eV": 10}, "colour_CIELAB": {"L*": 62, "a*": 0, "b*": -2, "C*": 2}, "sunlight_absorbed_by_an_opaque_piece_percent": 69, "daylight_through_a_10_nm_film_percent": 52, "width_of_hyperbolic_range_eV": 0.0, "absorption_of_a_small_sphere_in_water_um2_per_um3": {"400 to 700 nm": 8.7, "700 to 1350 nm": 6.5}, "mean_interband_ε2_from_800_to_2500_nm": 9.7}, "ground_state": {"method": "r²SCAN+rVV10", "program": "dft", "energy_above_hull_meV_per_atom": 0, "magnetic_order": "ferromagnetic"}, "notes_on_the_results": {"notes": ["The free electrons' plasma energy is 0.95 eV (0.9 along a, 0.9 along b and 1.0 along c). The plasmon is given for light polarised along c, where the crystal conducts best. With the transitions between bands, the lowest plasmon lies at 14.30 eV, where that polarisation's ε₁ rises through zero and ε₂, with the free electrons' part, is 0.48.", "Up to 8 eV, the mean ε₂ of the transitions between bands has a local peak of 10 at 4.7 eV. For light polarised along c, the ε₂ of the transitions between bands is already over 1 at 0.3 eV, the lowest energy that is looked at, so no onset is given. A clear window, in which it stays under 1 just above the plasmon, is looked for only where the plasmon lies under 5 eV.", "At 633 nm, depending on the polarisation, it reflects 30% along a, 28% along b and 28% along c, a contrast of 3 points by the unrounded values.", "Between 0.5 and 5 eV, a small sphere of it in water absorbs with its most prominent peak at 1.07 eV, where its cross-section for each volume is 7.0 μm² per μm³ and ε is 3.7 + 7.9i for the polarisation that absorbs most. By 5 eV that cross-section has risen further, to 39. The sphere's plasmon needs ε₁ near −3.5 and a small ε₂.", "From 5.43 eV to 5.74 eV, ε₁ is negative for one polarisation and positive for another. But to count as hyperbolic it has to be larger in size than ε₂ in both, and no such range is 0.05 eV wide. Within that stretch it comes nearest at 5.56 eV, where ε is −0.82 + 9.6i along a, 0.78 + 9.8i along b and 0.43 + 9.7i along c.", "The remaining notes are on the crystal's structure and ground state.", "Its volume ends 6% smaller than in the measured structure from which it began, which is beyond the usual error.", "r²SCAN puts europium's filled 4f states too high, which often closes a gap, and then makes its magnetic order unreliable. In that functional the crystal's electrons nearly fill whole bands, so the real one may well be a semiconductor.", "r²SCAN+rVV10 can choose the wrong magnetic order in a metal."]}, "run_times": {"this_property": ["r²SCAN+rVV10 single point with independent-particle optics (28 atoms, 144 k-points, 533 bands, k·p interpolation between the k-points, spin-polarised): 9.8 min on 16 vCPUs (AMD EPYC)."]}}